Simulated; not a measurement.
{"formula": "ZnCr2O4", "space_group": "P1", "property": "Bader charges", "method": {"name": "r²SCAN+U (U = 1 eV on Cr), with Bader's analysis of the density", "program": "our DFT code", "known_error": "In our tests on over 100 crystals, our DFT code's and VASP's mean charges of an element differed by 0.01 e in the median, and by about 0.3 e at most, in perchlorates, where our DFT code's match a calculation with all the electrons."}, "notes": ["A Bader charge is not an oxidation state: in a salt it's usually smaller, and in an alloy it also counts how the atoms share the space.", "Our own script averages the atoms' charges, and gives any maximum of the density on a bond between two like atoms of a non-metal or metalloid to those atoms.", "The remaining notes are on the crystal's structure and ground state.", "In our tests on oxides, the gap in r²SCAN with a U missed measured ones by 0.5 eV on average, and was about as often too wide as too narrow.", "r²SCAN+U can choose the wrong magnetic order, or give one to a crystal that really has none.", "With a U, an order of the d orbitals can distort a crystal far more than it really does."], "caution": "The crystal's structure or ground state is in some doubt; see the notes after the results.", "structure": {"cell": {"a": 5.883, "b": 5.886, "c": 14.503, "alpha": 89.4, "beta": 89.95, "gamma": 60.03}, "sites": [["Zn", "1a", 0, 0, 0], ["Zn", "1a", 0.0011, 0.9944, 0.6224], ["Zn", "1a", 0.3285, 0.3417, 0.2892], ["Zn", "1a", 0.3313, 0.3401, 0.0437], ["Zn", "1a", 0.6699, 0.6568, 0.7051], ["Zn", "1a", 0.9966, 0.0049, 0.3736], ["Cr", "1a", 0.1731, 0.153, 0.8291], ["Cr", "1a", 0.1742, 0.6515, 0.83], ["Cr", "1a", 0.3234, 0.8476, 0.1663], ["Cr", "1a", 0.3336, 0.3261, 0.6631], ["Cr", "1a", 0.4993, 0.4986, 0.4972], ["Cr", "1a", 0.5004, 0.9997, 0.4977], ["Cr", "1a", 0.6605, 0.6734, 0.3319], ["Cr", "1a", 0.6672, 0.1554, 0.8298], ["Cr", "1a", 0.6742, 0.6509, 0.9564], ["Cr", "1a", 0.8283, 0.845, 0.1662], ["Cr", "1a", 0.8294, 0.3442, 0.1659], ["Cr", "1a", 0.9982, 0.5008, 0.4982], ["O", "1a", 0.0028, 0.9881, 0.7588], ["O", "1a", 0.0341, 0.4742, 0.7512], ["O", "1a", 0.1459, 0.1684, 0.0885], ["O", "1a", 0.1516, 0.6966, 0.0907], ["O", "1a", 0.1809, 0.1778, 0.5769], ["O", "1a", 0.1829, 0.633, 0.5778], ["O", "1a", 0.3291, 0.8239, 0.9072], ["O", "1a", 0.3302, 0.3348, 0.426], ["O", "1a", 0.3364, 0.3204, 0.9032], ["O", "1a", 0.3594, 0.8215, 0.4197], ["O", "1a", 0.4883, 0.4732, 0.7501], ["O", "1a", 0.4891, 0.0195, 0.7501], ["O", "1a", 0.5098, 0.5252, 0.2451], ["O", "1a", 0.5103, 0.9791, 0.246], ["O", "1a", 0.6372, 0.1792, 0.5776], ["O", "1a", 0.6558, 0.6867, 0.0909], ["O", "1a", 0.6652, 0.6644, 0.5701], ["O", "1a", 0.688, 0.1673, 0.0895], ["O", "1a", 0.8166, 0.3662, 0.4188], ["O", "1a", 0.8172, 0.8203, 0.4189], ["O", "1a", 0.843, 0.3105, 0.9024], ["O", "1a", 0.8462, 0.8263, 0.9075], ["O", "1a", 0.963, 0.5261, 0.2464], ["O", "1a", 0.9931, 0.0114, 0.2384]], "relaxed_in": "r²SCAN+U (U = 1 eV on Cr)", "starting_structure": "a calculated one from the Materials Project"}, "values": {"mean_charges_e": {"Zn": 1.34, "Cr": 1.85, "O": -1.26}, "mean_basin_volumes_Å3": {"Zn": 10.2, "Cr": 7.8, "O": 11.7}}, "ground_state": {"method": "r²SCAN+U", "program": "our DFT code", "energy_above_hull_meV_per_atom": 54, "magnetic_order": "antiferromagnetic", "kind_of_order_is_decided_in_this_method": false}, "notes_on_the_results": {"notes": ["The remaining notes are on the crystal's structure and ground state.", "The crystal's structure is within 0.1 Å of space group Cm.", "The crystal's relaxation began in space group P3m1 with 42 atoms in the primitive cell, and didn't keep that symmetry.", "The crystal lies 54 meV per atom above another structure of this formula, a measured one (COD 9003703) in space group Fd-3m.", "The magnetic order is undecided, since the states that were compared may fill their orbitals differently."]}, "run_times": {"this_property": ["Our DFT code, r²SCAN+U single point with Bader charges (84 atoms, 72 k-points, spin-polarised): 22 min on 32 vCPUs (Intel Xeon)."]}}